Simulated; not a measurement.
{"formula": "SrLaN2", "space_group": "C2/m", "property": "band gap", "method": {"name": "HSE06, without phonons or spin–orbit coupling", "program": "dft", "known_error": "In our tests HSE06 left no gap in two magnets that are measured to have one of about 1 eV or more."}, "notes": ["The calculation keeps the crystal's symmetry, so it could miss a gap that needs orbitals or charges to order, or atoms to pair."], "caution": "The crystal's structure or ground state is in some doubt; see the notes after the results.", "values": {"band_gap_eV": 0.0}, "structure": {"cell": {"a": 12.875, "b": 3.727, "c": 6.627, "beta": 92.62}, "sites": [["Sr", "4i", 0.1293, 0, 0.4124], ["La", "4i", 0.3595, 0, 0.1129], ["N", "4i", 0.24, 0, 0.7769], ["N", "4i", 0.4759, 0, 0.4081]], "relaxed_in": "r²SCAN", "starting_structure": "a calculated one, made by putting other elements into a structure from the Materials Project or the Crystallography Open Database and relaxing it with the learned potential PET-OMat"}, "ground_state": {"method": "r²SCAN", "program": "dft", "energy_above_hull_meV_per_atom": 43, "band_gap_eV": 0.0, "magnetic_order": "ferrimagnetic"}, "notes_on_the_results": {"notes": ["The valence and conduction bands overlap, by at least 0.47 eV.", "It isn't counted as a half-metal in HSE06: the spin of the positive moments has a gap of 0.80 eV, but the Fermi level lies at or beyond its upper edge.", "The remaining notes are on the crystal's structure and ground state.", "DFT often gives a metal weak moments that the real one lacks, so this one's may not be real.", "The ground state's bands, in r²SCAN, touch or overlap only slightly, and that functional can close a real gap."]}, "run_times": {"this_property": ["HSE06 single point with band energies (8 atoms, 96 k-points, bands at 11 k-points, spin-polarised): 51 min on 16 vCPUs (AMD EPYC)."]}}